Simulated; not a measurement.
{"formula": "C10H12CoN2O6S", "space_group": "C2/c", "property": "orbital make-up of the electronic states", "method": {"name": "r²SCAN+rVV10, with Löwdin's projections of the states", "program": "our DFT code", "known_error": "In our tests on 61 crystals, our DFT code and VASP agreed within 0.05 eV on a centre and 1 point on a share nine times in ten, but another choice of orbitals often changes a share by 10 to 60% of itself, and typically moves a centre by 0.1 eV, or by 0.3 for an early metal's d and 0.7 for a metal's p."}, "notes": ["Our DFT code projects the states on free atoms' orbitals, made orthogonal by Löwdin's method, and our own script averages over energy, so counts and shares are approximate.", "A shell's centre is the mean energy of the middle 80% of its filled states, over all its element's atoms, and its marks are the means around their 10% and 90% points. Its count includes its share of the bonds, so a formally empty shell has one too.", "Energies are from the valence-band top, and states are counted down to −12 eV. A shell may have gaps between its marks, so its centre is a mean and needn't be a level. Weight in a distant band can pull a mark far out, and the centre too.", "The shares of the highest filled and the lowest empty state are means over any states that are degenerate with them. Those within 0.3 eV can differ, since a flatter band nearby can outweigh that state.", "The rest of the states lies in shells that aren't named, such as most elements' outer s, or in no orbital, as between the atoms. Most metals' empty p shells aren't projected on, so their neighbours' counts and shares take in part of that weight.", "The remaining notes are on the crystal's structure and ground state.", "Without a U, the gap in r²SCAN+rVV10 of a compound with moments on an open d shell can be several times too narrow.", "r²SCAN+rVV10 can choose the wrong magnetic order, or give one to a crystal that really has none."], "caution": "Some of these results are doubtful; see the notes after them.", "values": {"filled_shells": {"N 2p": {"electrons_per_atom": 3.4, "centre_eV": -5.2, "lower_mark_eV": -9.6, "upper_mark_eV": -2.4}, "H 1s": {"electrons_per_atom": 0.6, "centre_eV": -7.03, "lower_mark_eV": -10.0, "upper_mark_eV": -4.2}, "Co 3d": {"electrons_per_atom": 7.2, "centre_eV": -1.73, "lower_mark_eV": -4.9, "upper_mark_eV": 0.0}, "C 2p": {"electrons_per_atom": 2.6, "centre_eV": -5.61, "lower_mark_eV": -9.5, "upper_mark_eV": -2.3}, "O 2p": {"electrons_per_atom": 5.0, "centre_eV": -4.66, "lower_mark_eV": -8.6, "upper_mark_eV": -1.9}, "S 3p": {"electrons_per_atom": 1.2, "centre_eV": -7.46, "lower_mark_eV": -8.6, "upper_mark_eV": -4.8}}, "shares_within_0.3_eV_of_the_valence_band_top_percent": {"Co 3d": 76, "O 2p": 8, "N 2p": 7, "C 2p": 4, "H 1s": 1, "the rest": 4}, "shares_within_0.3_eV_of_the_conduction_band_bottom_percent": {"C 2p": 47, "Co 3d": 33, "N 2p": 16, "O 2p": 1, "the rest": 3}, "shares_of_the_highest_filled_state_percent": {"Co 3d": 92, "O 2p": 5, "C 2p": 1, "the rest": 1}, "shares_of_the_lowest_empty_state_percent": {"Co 3d": 75, "C 2p": 16, "N 2p": 5, "O 2p": 2, "the rest": 2}}, "structure": {"cell": {"a": 15.221, "b": 12.656, "c": 6.563, "beta": 104.83}, "sites": [["N", "8f", 0.0878, 0.1465, 0.2707], ["H", "8f", 0.0693, 0.1189, 0.7696], ["H", "8f", 0.0881, 0.458, 0.3083], ["H", "8f", 0.0986, 0.3968, 0.1113], ["H", "8f", 0.2043, 0.2336, 0.3025], ["H", "8f", 0.1944, 0.4232, 0.6667], ["H", "8f", 0.2357, 0.1037, 0.8197], ["Co", "4e", 0, 0.2727, 0.25], ["C", "8f", 0.0495, 0.0501, 0.2631], ["C", "8f", 0.1011, 0.0419, 0.7794], ["C", "8f", 0.1776, 0.1539, 0.2967], ["C", "8f", 0.1941, 0.0333, 0.8064], ["C", "8f", 0.2335, 0.0662, 0.3156], ["O", "8f", 0.0238, 0.2735, 0.5883], ["O", "8f", 0.0788, 0.4092, 0.8527], ["O", "8f", 0.0991, 0.3866, 0.2611], ["S", "4e", 0, 0.6587, 0.25]], "relaxed_in": "r²SCAN+rVV10", "starting_structure": "a measured one from the Crystallography Open Database"}, "ground_state": {"method": "r²SCAN+rVV10", "program": "our DFT code", "energy_above_hull_meV_per_atom": 180, "magnetic_order": "antiferromagnetic"}, "notes_on_the_results": {"notes": ["What a shell has below the lowest energy that is counted, as in the 2s bands of N, O and F, is left out, so its count can be short. That limit may run through a band here, so the marks and centres of H 1s may depend on it."]}, "run_times": {"this_property": ["Our DFT code, r²SCAN+rVV10 single point with density of states (128 atoms, 3×3×3 k-mesh, 180-point k-mesh for the density of states, spin-polarised): 13 min on 16 vCPUs (AMD EPYC)."]}}